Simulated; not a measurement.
{"formula": "YAuGa", "space_group": "P-6m2", "property": "orbital make-up of the electronic states", "method": {"name": "r²SCAN, with Löwdin's projections of the states", "program": "our DFT code", "known_error": "In our tests on 61 crystals, our DFT code and VASP agreed within 0.05 eV on a centre and 1 point on a share nine times in ten, but another choice of orbitals often changes a share by 10 to 60% of itself, and typically moves a centre by 0.1 eV, or by 0.3 for an early metal's d and 0.7 for a metal's p."}, "notes": ["Our DFT code projects the states on free atoms' orbitals, made orthogonal by Löwdin's method, and our own script averages over energy, so counts and shares are approximate.", "A shell's centre is the mean energy of the middle 80% of its filled states, over all its element's atoms, and its marks are the means around their 10% and 90% points. Its count includes its share of the bonds, so a formally empty shell has one too.", "Energies are from the Fermi level, and states are counted down to −12 eV, or −17 for Y 4d, Ga 4s and Ga 4p. A shell may have gaps between its marks, so its centre is a mean and needn't be a level. Weight in a distant band can pull a mark far out, and the centre too.", "Densities of states are of both spins, and are converged to about 5%, except beside narrow peaks and in dips. Those at the Fermi level are averaged over about 0.1 eV, so beside a steep edge they take in its tail.", "The rest of the states lies in shells that aren't named, such as most elements' outer s, or in no orbital, as between the atoms. Most metals' empty p shells aren't projected on, so their neighbours' counts and shares take in part of that weight.", "The d shell of Y is wide enough to take in part of the neighbours' states, so its weight in the filled states and at the Fermi level can be too high.", "These states are calculated without spin–orbit coupling, which would split Au 5d."], "caution": "The crystal's structure or ground state is in some doubt; see the notes after the results.", "structure": {"cell": {"a": 4.497, "c": 7.106}, "sites": [["Y", "1a", 0, 0, 0], ["Y", "1b", 0, 0, 0.5], ["Au", "2h", "1/3", "2/3", 0.2399], ["Ga", "2i", "2/3", "1/3", 0.2817]], "relaxed_in": "r²SCAN", "starting_structure": "a calculated one from the Alexandria database"}, "values": {"filled_shells": {"Y 4d": {"electrons_per_atom": 2.1, "centre_eV": -2.68, "lower_mark_eV": -6.7, "upper_mark_eV": -0.4}, "Au 5d": {"electrons_per_atom": 9.5, "centre_eV": -5.16, "lower_mark_eV": -5.9, "upper_mark_eV": -4.0}, "Ga 4s": {"electrons_per_atom": 1.2, "centre_eV": -6.66, "lower_mark_eV": -8.6, "upper_mark_eV": -2.5}, "Ga 4p": {"electrons_per_atom": 2.6, "centre_eV": -2.57, "lower_mark_eV": -6.1, "upper_mark_eV": -0.6}}, "states_at_the_fermi_level_per_eV_per_atom": 0.3, "mean_states_per_eV_per_atom_in_ranges_from_the_fermi_level": {"−1.5 to 0 eV": 0.55, "−0.3 to 0 eV": 0.3, "0 to 0.3 eV": 0.37, "0 to 1.5 eV": 0.43}, "shares_at_the_fermi_level_percent": {"Y 4d": 57, "Ga 4p": 21, "Au 5d": 5, "Ga 4s": 2, "the rest": 15}, "states_at_the_fermi_level_per_eV_per_atom_of_its_element": {"Y 4d": 0.51, "Au 5d": 0.049, "Ga 4s": 0.017, "Ga 4p": 0.19}}, "ground_state": {"method": "r²SCAN", "program": "our DFT code", "energy_above_hull_meV_per_atom": 15, "magnetic_order": "none"}, "notes_on_the_results": {"notes": ["Within 1.5 eV of the Fermi level the density of states, per eV and atom and averaged over about 0.1 eV, is highest (0.73) at −1.35 eV. It stays above half of that from −1.68 to −0.33 eV, which reaches beyond those 1.5 eV. Within 1.5 eV of the Fermi level it is lowest (0.28) at +0.80 eV.", "The remaining notes are on the crystal's structure and ground state.", "The crystal lies 15 meV per atom above another structure of this formula, one built by analogy with a form of CeAgGa, in space group Imm2."]}, "run_times": {"this_property": ["Our DFT code, r²SCAN single point with density of states (6 atoms, 405 k-points, 2,890-point k-mesh for the density of states): 45 s on 4 vCPUs (Intel Xeon)."]}}